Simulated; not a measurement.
{"formula": "Ca2ScMn6Si6", "space_group": "I4/mmm", "property": "magnetic ground state among collinear orders", "method": {"name": "r²SCAN", "program": "dft", "known_error": "On metals of V to Ni other than oxides and halides in our tests, it told rightly whether a magnet has a net moment or is an antiferromagnet in 82 of 96, made strong magnets' net moments 14% too large on average, and gave moments to 13 of 22 that have no magnetic order. Its competing phases and elements may have used any of our builds. Put on one zero, their energies agreed within 0.13 meV per atom in nine of ten, but about one magnetic run in fifty ended in another state."}, "notes": ["The moments are spins alone, and a site's is that within a sphere whose radius is about 0.4 of its atom's shortest bond.", "A label such as Mn1 counts that element's sites, in the structure's order.", "Plain r²SCAN's moments in the antiferromagnetic metals that we tested were about right where the measured ones are large, but 1 to 2 μB too high where those are about 2 μB or less. Plain r²SCAN also gives moments, small or large, to many metals that have no magnetic order.", "r²SCAN's large moments on Mn made several metals' volumes over 5% too large in our tests."], "caution": "Some of these results are doubtful; see the notes after them.", "values": {"magnetic_order": "antiferromagnetic", "kind_of_order_is_decided_in_this_method": true, "net_moment_μB_per_formula_unit": 0.0, "site_moments_μB": {"Mn1": [3.38, -3.38], "Mn2": [3.24, -3.24]}, "list_of_orders": [{"order": "the ground state's order (spins opposed in all of the Mn1–Mn1 pairs at 2.84 Å, all of the Mn2–Mn2 pairs at 2.84 Å and all of the Mn1–Mn2 pairs at 5.28 Å)", "energy_meV_per_magnetic_atom": -132}, {"order": "spins opposed in all of the Mn1–Mn1 pairs at 2.84 Å, all of the Mn2–Mn2 pairs at 2.84 Å and none of the Mn1–Mn2 pairs at 5.28 Å", "energy_meV_per_magnetic_atom": -93}, {"order": "spins opposed in all of the Mn1–Mn1 pairs at 2.84 Å, none of the Mn2–Mn2 pairs at 2.84 Å and half of the Mn1–Mn2 pairs at 5.28 Å", "energy_meV_per_magnetic_atom": -41}, {"order": "parallel spins", "energy_meV_per_magnetic_atom": 0}]}, "structure": {"cell": {"a": 4.021, "c": 31.179}, "sites": [["Ca", "4e", 0, 0, 0.3346], ["Sc", "2a", 0, 0, 0], ["Mn", "4d", 0, 0.5, 0.25], ["Mn", "8g", 0, 0.5, 0.0808], ["Si", "4e", 0, 0, 0.1264], ["Si", "4e", 0, 0, 0.2043], ["Si", "4e", 0, 0, 0.4629]], "relaxed_in": "r²SCAN", "starting_structure": "a calculated one, made by putting other elements into a structure from the Materials Project or the Crystallography Open Database and relaxing it with the learned potential PET-OMat"}, "ground_state": {"method": "r²SCAN", "program": "dft", "energy_above_hull_meV_per_atom": 31}, "notes_on_the_results": {"notes": ["By their coarse meshes of k-points, the list's energies can be several meV off.", "Spins are opposed in all of the Mn1–Mn1 pairs at 2.84 Å and in all of the Mn2–Mn2 pairs at 2.84 Å.", "This is the lowest state found from 36 collinear starts. The list's distances and energies, per Mn, are from rougher runs with fewer k-points, on one structure close to the final one. With the two compared states relaxed and with the full k-points, this state lies 87 meV per Mn below parallel spins. The list leaves out further states, from −15.5 up."]}}